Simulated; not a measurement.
{"title": "Electromigration: the electrons' wind on dissolved Rh as it jumps into a vacancy of Cu", "method": "Plane-wave PAW DFT, at 570 eV with a Fermi–Dirac smearing of 0.1 eV and no spin–orbit coupling, in a cell of 64 sites at the cold lattice. r²SCAN relaxed this named jump's ends, from shaken starts, and its path, by a nudged elastic band of five images, and searched its start and top for lower electronic states. Other routes through the crystal weren't searched here. On a spline through that band, and with no further relaxation, 9 images (half of them by symmetry) gave self-consistent Hamiltonians on 5×5×5 k-points, which the program projected on s, p and d orbitals on 2×2×2. The highest energy is that of a parabola through the top three. The wind is from our own script, and not from that program. It sets each Hamiltonian into the infinite crystal, solves for the scattered waves at the Fermi level (broadened by 0.06 eV) to all orders, fills them as a current would with one relaxation time for all, and sums their work on the atom and its yielding neighbours. Between images it interpolates the Hamiltonians by a cubic, and takes more points of that wherever the force peaks. PBEsol, RPBE and LAK take the same path, scaled to each one's own volume of the crystal, and start from the same spin state. This is a jump in the bulk, whereas atoms in a thin line mostly move along its boundaries and faces. LAK's energies aren't given.", "our tests": "From cells of 64 sites to ones of 108 or 125, r²SCAN's K changed by 1 to 11% for the own atoms of Al, Cu and Mo, by 9 µΩ·cm (over half of a value near zero) for Rh's, and by 40% for Ni in NiAl. From about 100 sites to twice as many, it changed by 7% for that jump and by 4% for one of Al in CuAl2. Twice as many images changed it by 2% or less for Mn in Cu and Nb in Al3Nb, by 3 and 12 µΩ·cm (17% and nearly all, of values near zero) for Ir in IrAl and Rh in RhSi, and by 6 to 48% for Co in Cu, Rh, Ir, W and Co2Si, whose electronic state seems to switch on the way. A band of 11 images changed it by at most 5% in five crooked jumps, and twice the broadening raised Mo's by 11%. On unrelaxed jumps in PBEsol, a rough second route through the program's own linear response gave the force at the top within about 15% in Cu and Al and 35% in Mo. The single relaxation time is untested, and matters most where electrons and holes nearly cancel.", "lab check": "This method missed its lab check. Against 14 firmly measured effective charges times resistivities, nearly all in noble or simple metals, the main method had the wrong sign in 1 (sodium, whose cold cell distorted), and erred by a factor of 1.7 on average, with a wrong sign counted as tenfold. Against 14 less certain ones it had the wrong sign in 4, and the factor was 3.3. In transition metals its sign was wrong in 3 of 4. Most measurements include the direct force, and laboratories differ severalfold. We found none for Ru, Mo, Rh, Ir, W or a compound.", "host": {"formula": "Cu", "structure": "fcc", "space group": "Fm-3m (225)", "a, b and c in r²SCAN, Å": [3.576, 3.576, 3.576]}, "jump": {"sites": "from the Cu site to another", "length, Å": 2.53, "in units of a, b and c": [0.0, 0.5, 0.5]}, "result": {"about": "K is the current's work over the whole jump, divided by the jump's length, the charge e and the current density. It's negative where the atom is pushed along the electrons' flow, towards the anode, and K over the metal's resistivity is the wind's part of this jump's effective charge Z*. The field's direct force isn't in it. An element's measured Z* combines all the jumps that carry it through the crystal, and a solute's also has the flow of vacancies around it.", "the wind's coefficient K, in µΩ·cm, for a current along the jump": {"r²SCAN": -347, "PBEsol": -353, "RPBE": -356, "LAK": -342}, "K with the Fermi level 0.05 eV lower and higher, in r²SCAN": [-358, -338], "direction": "As calculated, with the current along the jump, the wind pushes it along the electrons' flow in each method, and their range is 4% of their mean.", "the size of its mean force at 10 MA/cm², in r²SCAN, eV/µm": 0.35, "the highest energy over the start, with no current, eV": {"r²SCAN": 1.11, "PBEsol": 1.11, "RPBE": 1.01}, "rates": {"about": "The common logarithm of (kT/h) exp(−E/kT), per second, for this jump once the vacancy is there, with the highest energy as E. The prefactor is assumed, so it may be a power of ten or two off. In our tests, larger cells changed such barriers by up to 7%, or by up to about 2.5 powers of ten at 105 °C.", "105 °C": {"r²SCAN": -1.9, "PBEsol": -1.9, "RPBE": -0.6}, "400 °C": {"r²SCAN": 4.8, "PBEsol": 4.8, "RPBE": 5.6}}}, "along the path, in r²SCAN": {"the atom's progress along the jump at each image, Å": [0.06, 0.26, 0.56, 0.91, 1.26, 1.62, 1.97, 2.26, 2.47], "energy at each image, eV": [0.0, 0.1, 0.43, 0.89, 1.11, 0.89, 0.43, 0.1, 0.0], "K in each stretch between images, µΩ·cm": [-237, -290, -385, -482, -482, -387, -289, -237], "its nearest atoms in r²SCAN, Å": {"at the start": ["4 Cu at 2.52", "2 Cu at 2.55", "5 Cu at 2.58"], "at the top": ["2 Cu at 2.41", "2 Cu at 2.42", "4 Cu at 2.73"]}, "the whole defect's resistivity, µΩ·cm per at.%": {"by our script, with Ziman's formula, along the jump": {"at the start": 5.27, "at the middle image": 9.15}, "at the start, as a mean over directions": {"by that formula": 5.14, "by the program's own solver, in r²SCAN": 5.18}}}, "series": ["The electrons' wind on dissolved Rh in conductors for wiring", "The electrons' wind on atoms that jump 2.53 Å into a vacancy of Cu"], "structures, in r²SCAN": {"crystal": {"primitive vectors, Å": [[0.0, 1.7879, 1.7879], [1.7879, 0.0, 1.7879], [1.7879, 1.7879, 0.0]], "atoms, Å": ["Cu 0 0 0"], "supercell, in primitive vectors": [[4, 0, 0], [0, 4, 0], [0, 0, 4]]}, "the jump's two sites, Å": [[0.0, 0.0, 0.0], [0.0, 1.7879, 1.7879]], "the atom and its nearest at the start, from its first site": ["Rh 0 0.045 0.044", "Cu 1.804 1.809 0.015", "Cu 1.804 0.016 1.807", "Cu -1.805 1.81 0.017", "Cu -1.806 0.017 1.809", "Cu -0.001 -1.79 1.81", "Cu 0 1.81 -1.792", "Cu -1.804 0.007 -1.798", "Cu -1.804 -1.799 0.007", "Cu 0 -1.78 -1.779", "Cu 1.804 0.006 -1.799", "Cu 1.803 -1.8 0.006", "Cu -0.001 0.026 3.546", "Cu 0 3.549 0.024", "Cu -3.581 0.002 0.002", "Cu 3.581 0.001 0.001", "Cu 0.001 0.005 -3.574", "Cu 0 -3.576 0.006"], "the atom and its nearest at the top, from its first site": ["Rh 0 0.894 0.894", "Cu 2.008 1.843 -0.054", "Cu 2.008 -0.053 1.844", "Cu -2.009 -0.055 1.842", "Cu -2.008 1.841 -0.057", "Cu 0.001 1.763 -1.697", "Cu -0.001 0.025 3.485", "Cu 0 -1.697 1.767", "Cu 0 3.485 0.021", "Cu -1.753 -1.72 0.025", "Cu 1.753 3.508 1.763", "Cu -1.753 3.508 1.764", "Cu -1.754 0.024 -1.72", "Cu 1.754 1.764 3.508", "Cu -1.754 1.764 3.508", "Cu 1.754 0.023 -1.72", "Cu 1.753 -1.72 0.024", "Cu 0 3.534 3.534", "Cu 0 -1.746 -1.746"]}, "run_times": ["r²SCAN relaxation of the perfect crystal (1 atoms): 4 s on 8 vCPUs (AMD EPYC).", "r²SCAN relaxations and nudged elastic band in the DFT code (63 atoms): 2,081 s on 16 vCPUs (AMD EPYC).", "r²SCAN single points along a jump, with their models in local orbitals, in the DFT code (63 atoms): 893 s on 16 vCPUs (Intel Xeon).", "PBEsol stresses of the perfect crystal, for its volume, in the DFT code (1 atoms): 5 s on 8 vCPUs (AMD EPYC).", "PBEsol single points along a jump, with their models in local orbitals, in the DFT code (63 atoms): 430 s on 16 vCPUs (AMD EPYC).", "RPBE stresses of the perfect crystal, for its volume, in the DFT code (1 atoms): 6 s on 8 vCPUs (AMD EPYC).", "RPBE single points along a jump, with their models in local orbitals, in the DFT code (63 atoms): 1,691 s on 16 vCPUs (Intel Xeon Platinum 8259CL).", "LAK stresses of the perfect crystal, for its volume, in the DFT code (1 atoms): 6 s on 8 vCPUs (AMD EPYC).", "LAK single points along a jump, with their models in local orbitals, in the DFT code (63 atoms): 540 s on 16 vCPUs (AMD EPYC).", "r²SCAN residual resistivity in the DFT code (63 atoms): 144 s on 16 vCPUs (AMD EPYC)."]}